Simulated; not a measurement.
{"formula": "Cs2HgBr3Cl", "space_group": "Immm", "property": "band gap", "method": {"name": "HSE06, without phonons or spin–orbit coupling, but for the values that name the coupling", "program": "dft", "known_error": "In our tests on 150 semiconductors to which it gave 1 to 4 eV, HSE06 missed the measured gap by 0.3 eV on average, and was up to about 1 eV too narrow in ionic ones."}, "notes": ["The change that spin–orbit coupling makes to the gap is from HSE06 made self-consistent with it.", "Coordinates of k are in the reciprocal axes of the conventional cell."], "values": {"band_gap_eV": 2.07, "gap_type": "indirect", "valence_top_at": "zone-boundary point k = (0.5, 0.5, 0)", "conduction_bottom_at": "Γ", "least_direct_gap_eV": 3.08, "least_direct_gap_at": "Γ", "band_gap_with_spin_orbit_eV": 2.02, "least_direct_gap_with_spin_orbit_eV": 2.94}, "structure": {"cell": {"a": 5.433, "b": 5.531, "c": 17.429}, "sites": [["Cs", "4i", 0, 0, 0.3633], ["Hg", "2a", 0, 0, 0], ["Br", "2d", 0.5, 0, 0.5], ["Br", "4i", 0, 0, 0.158], ["Cl", "2b", 0, 0.5, 0.5]], "relaxed_in": "r²SCAN+rVV10", "starting_structure": "a calculated one from the Alexandria database"}, "ground_state": {"method": "r²SCAN+rVV10", "program": "dft", "energy_above_hull_meV_per_atom": 8, "band_gap_eV": 1.47, "band_gap_with_spin_orbit_eV": 1.43, "magnetic_order": "none"}, "run_times": {"this_property": ["HSE06 single point with band energies, 2 runs (7 atoms): 12 s (15 k-points, bands at 1 k-point) and 32 s (64 k-points, bands at 3 k-points) on 16 vCPUs (Intel Xeon).", "HSE06+SOC single point with band energies (7 atoms, 15 k-points, bands at 1 k-point): 55 s on 16 vCPUs (Intel Xeon).", "Together these used 26 vCPU-minutes."]}}